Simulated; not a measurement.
{"formula": "LaRh6GeAs3", "space_group": "P-6m2", "property": "plasma frequency and Fermi velocity", "method": {"name": "r²SCAN", "program": "The DFT code and BoltzTraP2 26.3.1", "known_error": "In our tests on 28 metals, its plasma frequencies missed the measured ones by 13% in the median and were mostly too high, most of all in the magnets Fe and FeSn, at 1.7 and 2.6 times the measured."}, "notes": ["BoltzTraP2 interpolated the bands from 666 irreducible k-points. The sums over the Fermi surface are at 300 K, without spin–orbit coupling. The plasma frequency is Drude's, unscreened. All electrons are taken to have one mean free path λ, which isn't calculated. Correlations that make electrons heavier are left out."], "values": {"plasma_frequency_eV": 3.13, "rms_fermi_velocity_1e5_m_per_s": 3.5, "resistivity_times_mean_free_path_1e-16_ohm_m2": 18.5, "lowest_plasma_frequency_eV": 3.13, "highest_plasma_frequency_eV": 3.14, "resistivity_times_mean_free_path_along_best_axis_1e-16_ohm_m2": 18.4, "resistivity_times_mean_free_path_along_worst_axis_1e-16_ohm_m2": 18.6}, "structure": {"cell": {"a": 7.211, "c": 3.873}, "sites": [["La", "1a", 0, 0, 0], ["Rh", "3j", 0.5347, 0.4653, 0], ["Rh", "3k", 0.2005, 0.7995, 0.5], ["Ge", "1c", "1/3", "2/3", 0], ["As", "3k", 0.8069, 0.1931, 0.5]], "relaxed_in": "r²SCAN", "starting_structure": "a calculated one from the Open Quantum Materials Database"}, "ground_state": {"method": "r²SCAN", "program": "dft", "energy_above_hull_meV_per_atom": 0, "magnetic_order": "none"}, "notes_on_the_results": {"notes": ["The plasma frequency is 3.13 eV in the ab plane and 3.14 along c, with a root mean square of 3.13. On their own k-mesh, these sums have 0.49 states per eV and atom at the Fermi level.", "The resistivity times λ is 18.6 × 10⁻¹⁶ Ω m² in the ab plane and 18.4 along c, with a harmonic mean of 18.5."]}, "run_times": {"this_property": ["r²SCAN single point with band energies (11 atoms, 360 k-points, bands at 56 k-points): 25 s on 4 vCPUs (AMD EPYC).", "r²SCAN single point with band energies, 6 runs (11 atoms, 360 k-points): from 14 s (bands at 108 k-points) to 47 s (bands at 666 k-points) on 16 vCPUs (AMD EPYC), summing to 3.0 min.", "BoltzTraP2, band interpolation and Boltzmann transport, 4 runs (11 atoms, 4 bands): from 3 s (56 irreducible k-points) to 6 s (666 irreducible k-points) on 4 vCPUs (AMD EPYC), summing to 17 s.", "Together these used 51 vCPU-minutes."]}}